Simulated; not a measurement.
{"material": "amorphous SiO₂/largely crystalline HfO₂ with an oxide layer of 50% V and 50% W", "family": "dipole layers between amorphous silica and largely crystalline hafnia", "design": {"dopant": "V", "codopant": "W", "share": 50}, "added_cations_1e14_per_cm2": {"V": 3.63, "W": 3.63}, "method": "Learned potentials made this structure. NEP89 quenched the two films, and PET-MAD relaxed them, and then, with every mass set to 25 u, melted the middle of the stack at 5000 K, held it at 3200 K for 4.5 ps, cooled it to 1400 K in 9 ps and then to 100 K, and relaxed it. r²SCAN at 500 eV (PAW, Γ point, dipole correction) then relaxed it for up to 12 steps, towards 0.12 eV/Å. Atoms tagged 0 stayed where the potentials put them, and those tagged 2 moved as one body. The undoped stacks' and crystalline oxides' values were calculated beforehand in the DFT code, with the same PAW files. A threshold shift is the vacuum step of a blank, which is the same stack with a layer of HfO₂, less this stack's. Each film's order is measured by the strongest Bragg peak of its outermost 12 cations, which is 1 in a perfect crystal. With only that many atoms, even a glass has a sizeable peak by chance. They are mostly atoms that are held during the melt, so either film can be less ordered nearer the layer. A cell counts only if a chain of bonds to oxygen joins the silica to the hafnia. By our own rule, a bond is within 1.25 times the sum of two covalent radii, or 3.1 Å for Ag, Cd, Hg, Tl, Pb, Bi and Po. This test wasn't applied to the blank's cells, or to those of the check against measurements.", "check_against_measurements": "This method missed its check: for six elements, differences between mean shifts were 0.32 V off, where 0.25 was allowed and predicting no change gives 0.44. That supports a large change's direction, and not its size. The other quantities are unchecked. No measured shift was compared for V. No measured shift was compared for W.", "limits": "There is no silicon channel, gate metal or fixed charge, and the layer was put at the interface by hand. The potentials have no explicit long-range electrostatics. PET-MAD's energies favour large dipoles more than r²SCAN's do, so it probably exaggerates differences between layers. The slab's free faces can set its gap. The melt's height is fixed by an assumed volume for each oxide, which the added thickness mostly repeats.", "zero_of_the_shifts": "The blank only adds HfO₂ to HfO₂, which should shift nothing, yet its vacuum step lies 0.26 ± 0.05 V from that of the stack with no layer, for an unknown cause. So the zero of these shifts is unsure by about that much, and those from the blank were mostly more negative than the measured ones. This layer's mean shift is negative from the blank and positive from the stack with no layer, so the calculation doesn't show which way it moves a threshold.", "threshold_shift_of_all_cells_V": {"mean": -0.227, "standard_error": 0.069, "cells": 107, "mean_from_the_stack_with_no_layer": 0.031}, "r2SCAN": {"vacuum_step_hafnia_less_silica_eV": -0.957, "slab_gap_eV": 2.031, "highest_filled_state_shares": {"O": 0.95, "Si": 0.0, "Hf": 0.05, "V": 0.0, "W": 0.0}, "lowest_empty_state_shares": {"O": 0.22, "Si": 0.0, "Hf": 0.03, "V": 0.74, "W": 0.01}, "threshold_shift_V": -0.409, "largest_force_left_eV_per_angstrom": 0.113, "dopants": {"V": {"effective_coordination_number": 4.16, "oxygen_bond_angstrom": 1.739, "share_of_its_oxygens_on_Si": 0.12, "share_of_its_oxygens_on_Hf": 0.62}, "W": {"effective_coordination_number": 4.77, "oxygen_bond_angstrom": 1.849, "share_of_its_oxygens_on_Si": 0.1, "share_of_its_oxygens_on_Hf": 0.6}}, "strongest_Bragg_peak_of_the_outermost": {"Hf": 1.0, "Si": 0.56}, "fewest_bonds_to_cut_to_part_the_films": 4, "Si_O_Si_bridges": 46, "oxygens_on_one_Si": 4, "O_O_bonds": 0}, "structure_from_the_learned_potentials": {"cell_angstrom": [10.5, 10.5, 30.0], "elements": "O O O O O Si Si O Si Si Si Si O O O O O O Si O O O Si O Si Si O Si Si O O O O O O Si O O O O Si O O O O Si Si Si O O O Si Si Si O O O O O O O Si O O O Si O O Si Si O O Hf O O O Hf Hf O O O O Hf O O Hf O O Hf O Hf O O O Hf O O O O O Hf Hf O O O O O O O Hf O O O O O O O Hf Hf Hf Hf O O O O O Hf O O Hf Hf O O Hf Hf O O Hf Hf O Hf Hf O O O O O O O O O O O O O O O V W O O W O O O O V V O W V O W O", "tags": "000111011101001011000011101100111010001100010100101011000010011110001111122112112121112111222211122221122222211211121122211122222212112112111221111111111111111111111111111111", "positions_angstrom": [[0.65, 7.372, 8.454], [7.923, 1.244, 8.683], [8.606, 9.774, 5.67], [2.416, 3.027, 12.792], [2.89, 9.52, 10.456], [8.047, 6.403, 9.791], [7.054, 9.508, 6.112], [4.482, 8.95, 16.716], [8.231, 2.794, 9.016], [6.138, 4.501, 10.734], [3.577, 5.791, 7.045], [3.776, 8.48, 11.342], [9.646, 9.429, 7.977], [1.666, 3.479, 5.118], [8.877, 7.782, 9.961], [0.365, 2.667, 7.216], [0.269, 4.284, 12.098], [3.949, 7.144, 10.421], [6.63, 6.561, 6.848], [2.725, 1.775, 6.739], [2.504, 6.864, 6.446], [7.392, 6.573, 8.292], [2.603, 1.499, 12.338], [1.527, 1.127, 11.19], [7.017, 2.722, 12.722], [6.426, 0.661, 8.42], [5.608, 0.539, 9.79], [9.5, 3.945, 11.158], [10.016, 9.482, 6.409], [9.395, 3.806, 5.345], [9.578, 2.847, 9.938], [9.134, 5.275, 10.266], [5.131, 9.348, 11.696], [0.58, 0.2, 6.226], [6.657, 1.22, 12.132], [1.262, 1.297, 7.229], [8.175, 3.65, 7.658], [7.003, 2.709, 5.419], [7.001, 3.433, 9.875], [6.804, 5.998, 10.769], [0.353, 3.848, 6.069], [1.536, 0.612, 8.658], [5.041, 6.431, 7.136], [4.106, 1.278, 11.847], [3.737, 4.37, 6.299], [2.919, 6.964, 14.004], [5.783, 1.675, 5.728], [3.136, 2.977, 5.734], [8.452, 3.316, 12.233], [4.432, 2.27, 5.001], [2.292, 0.439, 13.562], [7.929, 3.869, 6.071], [3.482, 5.644, 9.968], [1.581, 10.416, 10.114], [6.676, 9.743, 7.685], [6.801, 7.912, 5.943], [5.627, 1.62, 7.362], [6.175, 0.134, 5.286], [4.733, 4.64, 10.002], [0.434, 5.36, 6.686], [0.163, 8.031, 5.993], [10.122, 8.449, 9.17], [0.353, 9.379, 10.266], [5.941, 3.835, 12.196], [3.073, 7.992, 12.74], [0.928, 6.899, 6.899], [2.892, 5.455, 8.476], [7.207, 5.324, 5.961], [5.415, 0.445, 11.394], [1.856, 4.482, 12.346], [2.367, 5.052, 10.944], [2.359, 5.532, 13.471], [10.333, 2.488, 19.69], [1.538, 0.159, 22.986], [10.283, 8.264, 24.996], [7.021, 3.955, 21.01], [8.261, 5.277, 17.363], [3.286, 1.576, 23.47], [4.777, 8.745, 19.549], [10.315, 1.269, 21.378], [6.787, 0.206, 24.941], [1.495, 1.229, 19.446], [10.284, 6.824, 23.473], [9.293, 4.087, 15.946], [9.646, 6.03, 18.708], [8.595, 5.255, 20.654], [5.034, 7.939, 23.183], [4.842, 6.499, 19.643], [1.574, 10.396, 20.902], [5.102, 3.351, 19.503], [5.035, 9.412, 24.571], [8.546, 5.41, 22.987], [3.285, 0.206, 24.943], [8.532, 7.936, 23.185], [3.194, 2.537, 19.683], [3.295, 1.325, 21.392], [1.55, 3.725, 19.339], [6.781, 8.265, 24.999], [5.035, 2.69, 23.179], [6.786, 5.455, 24.942], [5.035, 4.161, 24.57], [1.534, 5.13, 20.851], [6.62, 8.571, 14.994], [10.288, 5.455, 24.946], [3.285, 5.457, 24.944], [3.286, 8.266, 24.997], [8.546, 0.159, 22.987], [1.537, 5.409, 22.987], [10.287, 0.204, 24.944], [0.061, 7.699, 19.455], [10.231, 4.025, 21.054], [8.535, 2.687, 23.184], [0.418, 8.315, 17.46], [10.355, 9.301, 20.8], [6.503, 8.094, 17.84], [1.534, 7.937, 23.186], [6.664, 9.207, 20.899], [4.341, 0.393, 17.196], [3.284, 6.826, 23.472], [6.783, 6.826, 23.473], [1.535, 9.411, 24.572], [8.641, 1.129, 19.43], [6.999, 3.488, 17.15], [6.185, 1.212, 17.85], [5.04, 0.163, 22.986], [10.287, 3.014, 24.994], [8.536, 9.41, 24.572], [6.783, 3.016, 24.996], [1.538, 2.687, 23.182], [1.538, 4.16, 24.571], [8.525, 10.218, 20.834], [3.287, 3.015, 24.996], [4.354, 3.768, 15.09], [5.215, 4.927, 20.88], [6.784, 1.577, 23.471], [10.305, 6.578, 21.243], [5.311, 1.039, 15.556], [8.538, 4.161, 24.571], [4.935, 10.389, 20.889], [6.616, 1.23, 21.095], [6.976, 2.497, 19.387], [10.286, 1.574, 23.47], [5.036, 5.412, 22.985], [3.154, 6.661, 21.426], [9.536, 6.775, 15.909], [0.059, 2.377, 17.53], [8.276, 1.057, 16.107], [1.86, 6.555, 19.437], [7.214, 5.94, 19.055], [6.835, 6.584, 21.322], [7.028, 2.689, 14.335], [8.636, 3.73, 19.05], [4.135, 0.665, 19.196], [1.528, 4.087, 15.906], [0.32, 1.729, 14.865], [6.733, 6.161, 16.311], [3.485, 2.473, 17.48], [0.261, 7.877, 15.88], [6.838, 1.971, 16.072], [1.798, 7.398, 15.11], [3.282, 9.17, 21.399], [3.324, 3.986, 16.436], [4.353, 6.918, 14.793], [3.324, 4.1, 21.11], [3.823, 5.419, 17.248], [0.138, 9.471, 14.978], [1.275, 0.29, 14.967], [0.09, 3.055, 16.06], [8.426, 8.314, 19.627], [6.527, 7.697, 19.588], [3.261, 7.806, 20.094], [2.307, 0.286, 16.259], [5.646, 7.635, 16.002], [1.966, 8.887, 19.449]]}, "structure_after_r2SCAN": {"cell_angstrom": [10.5, 10.5, 30.0], "elements": "O O O O O Si Si O Si Si Si Si O O O O O O Si O O O Si O Si Si O Si Si O O O O O O Si O O O O Si O O O O Si Si Si O O O Si Si Si O O O O O O O Si O O O Si O O Si Si O O Hf O O O Hf Hf O O O O Hf O O Hf O O Hf O Hf O O O Hf O O O O O Hf Hf O O O O O O O Hf O O O O O O O Hf Hf Hf Hf O O O O O Hf O O Hf Hf O O Hf Hf O O Hf Hf O Hf Hf O O O O O O O O O O O O O O O V W O O W O O O O V V O W V O W O", "tags": "000111011101001011000011101100111010001100010100101011000010011110001111122112112121112111222211122221122222211211121122211122222212112112111221111111111111111111111111111111", "positions_angstrom": [[0.65, 7.372, 8.454], [7.923, 1.244, 8.683], [8.606, 9.774, 5.67], [2.411, 3.104, 12.7], [2.87, 9.556, 10.401], [8.024, 6.414, 9.793], [7.054, 9.508, 6.112], [4.333, 9.01, 16.579], [8.201, 2.801, 9.016], [6.096, 4.518, 10.718], [3.577, 5.791, 7.045], [3.716, 8.518, 11.314], [9.646, 9.429, 7.977], [1.666, 3.479, 5.118], [8.866, 7.785, 9.953], [0.365, 2.667, 7.216], [0.204, 4.299, 12.112], [3.923, 7.177, 10.408], [6.63, 6.561, 6.848], [2.725, 1.775, 6.739], [2.504, 6.864, 6.446], [7.392, 6.573, 8.292], [2.567, 1.564, 12.286], [1.474, 1.155, 11.168], [6.958, 2.735, 12.696], [6.426, 0.661, 8.42], [5.601, 0.529, 9.781], [9.454, 3.954, 11.159], [10.016, 9.482, 6.409], [9.395, 3.806, 5.345], [9.543, 2.866, 9.936], [9.099, 5.286, 10.274], [5.066, 9.373, 11.706], [0.58, 0.2, 6.226], [6.602, 1.23, 12.127], [1.262, 1.297, 7.229], [8.175, 3.65, 7.658], [7.003, 2.709, 5.419], [6.951, 3.448, 9.845], [6.769, 6.01, 10.753], [0.353, 3.848, 6.069], [1.536, 0.612, 8.658], [5.041, 6.431, 7.136], [4.057, 1.315, 11.772], [3.737, 4.37, 6.299], [2.766, 7.049, 13.938], [5.783, 1.675, 5.728], [3.136, 2.977, 5.734], [8.398, 3.313, 12.214], [4.432, 2.27, 5.001], [2.25, 0.55, 13.541], [7.929, 3.869, 6.071], [3.439, 5.681, 9.973], [1.543, 10.432, 10.112], [6.676, 9.743, 7.685], [6.801, 7.912, 5.943], [5.627, 1.62, 7.362], [6.175, 0.134, 5.286], [4.667, 4.656, 10.041], [0.434, 5.36, 6.686], [0.163, 8.031, 5.993], [10.118, 8.449, 9.172], [0.332, 9.379, 10.277], [5.897, 3.852, 12.174], [2.926, 8.061, 12.668], [0.928, 6.899, 6.899], [2.892, 5.455, 8.476], [7.207, 5.324, 5.961], [5.369, 0.459, 11.38], [1.787, 4.542, 12.308], [2.261, 5.152, 10.909], [2.241, 5.597, 13.441], [10.16, 2.539, 19.544], [1.352, 0.184, 22.835], [10.096, 8.289, 24.845], [6.858, 3.989, 20.885], [8.065, 5.316, 17.244], [3.099, 1.6, 23.318], [4.6, 8.797, 19.398], [10.137, 1.294, 21.22], [6.6, 0.231, 24.79], [1.319, 1.286, 19.288], [10.097, 6.849, 23.322], [9.157, 4.215, 15.797], [9.46, 6.096, 18.535], [8.424, 5.302, 20.52], [4.848, 7.964, 23.031], [4.664, 6.56, 19.526], [1.389, 10.45, 20.743], [4.94, 3.402, 19.369], [4.848, 9.437, 24.42], [8.359, 5.435, 22.836], [3.098, 0.231, 24.791], [8.345, 7.961, 23.034], [3.022, 2.598, 19.539], [3.109, 1.363, 21.238], [1.377, 3.783, 19.194], [6.594, 8.29, 24.848], [4.848, 2.715, 23.028], [6.6, 5.48, 24.79], [4.848, 4.186, 24.419], [1.354, 5.175, 20.704], [6.459, 8.631, 14.845], [10.101, 5.48, 24.795], [3.098, 5.482, 24.793], [3.099, 8.291, 24.846], [8.359, 0.184, 22.836], [1.351, 5.434, 22.836], [10.1, 0.229, 24.793], [-0.119, 7.749, 19.297], [10.06, 4.064, 20.915], [8.349, 2.712, 23.033], [0.196, 8.434, 17.322], [10.177, 9.338, 20.648], [6.353, 8.156, 17.707], [1.348, 7.962, 23.035], [6.478, 9.239, 20.779], [4.158, 0.445, 17.063], [3.097, 6.851, 23.32], [6.596, 6.851, 23.322], [1.349, 9.436, 24.421], [8.461, 1.17, 19.297], [6.855, 3.526, 17.045], [6.017, 1.252, 17.747], [4.853, 0.188, 22.835], [10.1, 3.039, 24.843], [8.349, 9.435, 24.42], [6.597, 3.041, 24.844], [1.351, 2.712, 23.031], [1.351, 4.185, 24.42], [8.352, 10.25, 20.694], [3.101, 3.04, 24.845], [4.238, 3.856, 14.988], [5.057, 4.968, 20.736], [6.598, 1.602, 23.32], [10.12, 6.614, 21.087], [5.167, 1.073, 15.445], [8.352, 4.186, 24.42], [4.759, 10.434, 20.744], [6.432, 1.267, 20.959], [6.814, 2.547, 19.281], [10.1, 1.599, 23.319], [4.85, 5.436, 22.834], [2.957, 6.7, 21.271], [9.364, 6.937, 15.688], [-0.116, 2.482, 17.382], [8.139, 1.06, 16.05], [1.672, 6.61, 19.288], [7.003, 5.959, 18.926], [6.661, 6.613, 21.182], [6.94, 2.725, 14.299], [8.472, 3.782, 18.927], [3.958, 0.715, 19.055], [1.403, 4.208, 15.806], [0.199, 1.875, 14.729], [6.582, 6.223, 16.17], [3.352, 2.56, 17.351], [0.086, 8.017, 15.728], [6.703, 1.978, 16.008], [1.647, 7.516, 15.021], [3.103, 9.204, 21.254], [3.207, 4.088, 16.329], [4.204, 6.973, 14.697], [3.154, 4.156, 20.955], [3.711, 5.525, 17.133], [-0.004, 9.613, 14.812], [1.133, 0.419, 14.869], [-0.038, 3.193, 15.929], [8.24, 8.347, 19.508], [6.345, 7.748, 19.452], [3.076, 7.862, 19.962], [2.116, 0.38, 16.2], [5.505, 7.701, 15.877], [1.792, 8.949, 19.296]]}, "notes_on_the_results": {"note": "This is one small cell. Its step scatters from cell to cell by 0.6 to 1.2 V, depending on the layer, so only the mean of many is a prediction. A state's shares are as the DFT code divides it among the atoms, and another division would give other shares. In 26 of the 107 cells in the mean, cutting 3 bonds or fewer would part the two films. The other 81 have a mean shift of −0.27 ± 0.08 V."}, "run_times": ["melt and quench of 2 cells with the learned potential PET-MAD, 64 runs (174 atoms): 2,150 to 5,982 s each on 4 vCPUs (AMD EPYC, Intel Xeon).", "r²SCAN relaxation, 128 runs (174 atoms): 134 to 1,128 s each on 16 vCPUs (AMD EPYC, Intel Xeon).", "HSE06 single point (174 atoms): 727 s on 16 vCPUs (AMD EPYC)."]}